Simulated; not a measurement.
{"formula": "InP", "space_group": "F-43m", "property": "point defect", "of": {"defect": "Ni on In's site"}, "method": {"name": "r²SCAN+rVV10 supercell at one k-point, searched from several starting structures in PBEsol, corrected for its size, and set against HSE06's band edges, with the energies of the states that are stable or nearly so from a larger supercell of 128 atoms", "program": "VASP 6.6.1, with our DFT code for the band edges and the permittivity, and pydefect 0.10.1 for the correction", "known_error": "Twenty-nine levels of Ti to Cu, nearly all in tetrahedral semiconductors, were 0.2 eV from measured ones on average, but both in gaps of over 3.5 eV were 0.8 too high; formation energies were 0.5 eV off for Schottky and Frenkel pairs, nearly all in halides, and a like calculation of neutral oxygen vacancies was 0.8 eV off; those tests had no larger supercell. This method failed a later check on 3d metals on a host atom's site, though it would have passed without the cases in Ge. It missed 8 of 35 measured levels, and we allowed at most a fifth. With each missed one put at a band edge, it was off by 19% of the gap on average, and a guess of mid-gap by 23%. That leaves out 10 more, which it hadn't been run for. Of the 19 in hosts other than Ge it missed 1, and was off by 10%, against that guess's 24%."}, "notes": ["Charges from +1 to −3 were calculated, in a supercell of 54 atoms whose images lie 12.5 Å apart. There, at one mean-value k-point, away from Γ, VASP relaxed 23 defect structures with PBEsol, and then, with r²SCAN+rVV10, the best at each charge that the defect held. A relaxation stops, often at its first step in the second functional, once it is predicted to gain under 4 meV more in the first or 8 meV in the second, and that gain is counted. One that runs out of steps may have up to 50 meV left. The size correction (after Kumagai and Oba) uses a static permittivity of 12.5.", "Where Ni has a partly filled d or f shell, its levels are less sure, since r²SCAN misplaces such a shell.", "Only the nearest neighbours are listed, so longer bonds may be left out."], "caution": "Some of these results are doubtful; see the notes after them.", "structure": {"cell": {"a": 5.886}, "sites": [["In", "4a", 0, 0, 0], ["P", "4c", 0.25, 0.25, 0.25]], "relaxed_in": "r²SCAN+rVV10", "starting_structure": "a measured one from the Crystallography Open Database"}, "values": {"host_band_gap_eV": 1.42, "stable_charges": [0, -1], "transition_levels": [{"charges": "0/-1", "above_valence_band_eV": 0.55, "below_conduction_band_eV": 0.86}], "formation_energy_with_fermi_level_at_valence_band_top_eV": {"0": 2.05, "-1": 2.6, "-2": 4.04, "-3": 6.0}, "formation_energy_with_fermi_level_in_mid_gap_eV": 1.89, "growth_for_these_energies": {"favours_the_defect": "most", "chemical_potentials_from_elements_at_0_K_eV": {"Ni": -0.66, "In": -0.36}, "in_equilibrium_with": ["solid Ni₅P₄ from the Materials Project", "solid NiP₂ from the Materials Project"]}, "unpaired_electrons": {"0": 3, "-1": 2}, "capture_of_a_carrier": {"charge_before": 0, "captures": "electron", "zero_phonon_line_eV": 0.86, "relaxation_energy_eV": 0.2, "mean_phonon_energy_meV": 26, "huang_rhys_factor": 7.7, "classical_barrier_to_nonradiative_capture_eV": 0.54, "emission_peak_if_radiative_eV": 0.66, "emission_width_at_300_K_eV": 0.25}}, "measured": ["Measured on InP (F-43m): defect level above the valence band 0.48 eV (for Ni, first acceptor, substitutional, DLTS).", "Measured on InP (F-43m): defect level above the valence band 0.48 eV (for Ni, first acceptor, isolated substitutional, DLTS)."], "ground_state": {"method": "r²SCAN+rVV10", "program": "our DFT code", "energy_above_hull_meV_per_atom": 0, "magnetic_order": "none"}, "notes_on_the_results": {"notes": ["Aligned by the mean electrostatic potential, HSE06's valence-band top lies 0.23 eV below r²SCAN+rVV10's, and its conduction-band bottom 0.12 eV above r²SCAN+rVV10's, whose gap is 1.06 eV with the supercell's settings. Unless it is said below, a deep level stays put while those edges move, so its depth changes by that edge's shift.", "With r²SCAN+rVV10, VASP also relaxed the states that are stable or nearly so in a larger supercell, of 128 atoms whose images lie 16.6 Å apart, and corrected them likewise. That changed their energies by +0.02 eV at +1, −0.08 eV at 0, +0.01 eV at −1 and +0.05 eV at −2. The results include those changes, while the structures, the relaxation that follows a capture and any other state's energy are the first cell's. Counting from the valence-band top, the first cell alone gave (+1/0) at 0.07 eV; (0/−1) at 0.46 eV; (−1/−2) at 1.40 eV.", "No positive state was found to be stable in the gap (though the crossing (+1/0) lies only 0.03 eV inside the valence band).", "At a charge of −1, with two unpaired electrons and 73% of the atoms' spin on one Ni, it has 4 P at 2.29 to 2.33 Å, where In had 4 P at 2.55 Å. At a charge of 0, with three unpaired electrons and 58% of the atoms' spin on one Ni, it has 4 P at 2.28 Å, where In had 4 P at 2.55 Å.", "At a charge of 0 the defect can capture an electron from the conduction-band bottom, which frees 0.86 eV. The atoms then move, by 2.5 amu^½ Å in mass-weighted distance, and give 0.20 eV to phonons, so the emission peaks at 0.66 eV. Of that relaxation, 0.04 eV is the correction for the cell's size, mostly for the ions' polarisation beyond it. The motion and its forces are only those within the cell. By the forces that set off that motion, the phonons' mean energy is 26 meV, and so the Huang–Rhys factor is 7.7. That makes the band 0.17 eV wide at half its height in the cold, and 0.25 eV at 300 K. The two states' parabolas cross 0.54 eV up, which is the classical barrier to capture without light. Any error in HSE06's gap passes into these energies. Stiff modes rule the phonons' mean energy, so the Huang–Rhys factor is a lower bound. This isn't the light of a transition within Ni's own d or f shells, which wasn't calculated. In our tests in GaN, this method's emission peaks were 0.15 to 0.9 eV too low.", "These numbers aren't settled, and are only for information. With the Fermi level at the valence-band top, the formation energy came out at 2.08 eV at a charge of +1.", "The functionals r²SCAN+rVV10, HSE06 and DD-RSH-CAM agree that this defect can turn negative (an acceptor level), and that it is stable at a charge of 0 and −1. A level counts here however deep it is, and needn't dope the crystal. Further charges may be stable in DD-RSH-CAM. No level has a value in two of them. These results aren't independent: each hybrid starts from r²SCAN+rVV10's structures and spins and tries no other charge, and r²SCAN+rVV10 takes HSE06's band edges.", "Across a series of dopants on In's site in this crystal, r²SCAN+rVV10, HSE06 and DD-RSH-CAM mostly agree on the trend of the levels that all three give as values. Among 12 dopants, 31 pairs of those levels have the same charges and lie at least 5% of the gap apart in some functional, and all three put 28 of these pairs in the same order. That leaves out any level that one of them doesn't settle, on which they may agree less. On whether a dopant can turn positive, negative, both or neither anywhere in the gap, they agree for 19 of the 21 whose stable charges all three give.", "The remaining notes are on the crystal's structure and ground state.", "At its size, the gap in r²SCAN+rVV10 is typically 20 to 40% too narrow, by our tests, and can be under half the real one."]}, "run_times": {"this_property": ["Our DFT code, r²SCAN single point, 2 runs (2 atoms): 2 s (6×6×6 k-mesh) and 3 s (9×9×9 k-mesh) on 4 vCPUs (Intel Xeon).", "Our DFT code, r²SCAN single point with band energies, 3 runs (2 atoms): from 4 s (7×7×7 k-mesh, bands at 4 k-points) to 7 s (6×6×6 k-mesh, bands at 45 k-points) on 4 vCPUs, summing to 17 s.", "Our DFT code, HSE06 single point with band energies (2 atoms, 7×7×7 k-mesh, bands at 2 k-points): 11 s on 16 vCPUs (AMD EPYC).", "Our DFT code, r²SCAN DFPT Γ-point phonons, permittivity and Born charges with their ground state (2 atoms, 432 k-points, 2,000-point k-mesh for the density and further k-points of its own for the field's response): 14 s on 4 vCPUs (AMD EPYC).", "pydefect, finite-size charge corrections, 29 runs: 1 to 2 s each on 4 vCPUs (AMD EPYC), summing to 56 s.", "Its runs, timed or not, include those on the perfect crystal, and any on an element, but not those behind its hull of competing phases."]}}